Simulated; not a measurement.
{"film": "amorphous ZnSnO₃", "guest": "Li", "method": "Plane-wave PAW DFT in our DFT code, at Γ, in fixed periodic cells with one added atom of the guest. Many starts were proposed by a learned potential, and r²SCAN found every structure here, with a cutoff of 330 eV, coarse grids and a held total spin. Energies are single points at those structures, with a free spin and the program's search for lower electronic states, in r²SCAN, r²SCAN+rVV10 and PBEsol at 570 eV, and in HSE06 and DD-PBE0 at 510 eV. (The cutoffs are smooth, and the program's warnings quote their upper ends, 10% higher.) Another method may prefer another site, spin or path than r²SCAN's. DD-PBE0 is PBE0 with 1/ε∞ of exact exchange, here 0.24. A full shell with a wide gap was tested for a magnetic state only in r²SCAN. There is no spin–orbit coupling, and no thermal or zero-point term. A cell's highest filled and lowest empty Kohn–Sham levels are given where they lie at the guest, shifted for its images, which can put them outside the gap.", "cells": "The film is modelled by 6 periodic cells, with no surface, which were chosen from 8 for a low energy and a wide gap. First the learned potential PET-MAD-S 1.6 quenched them from the melt at a median rate of about 60 K/ps, with springs to keep hot anions from pairing. r²SCAN, in an earlier build of our DFT code, then aged each by keeping whichever of over 100 local disturbances lowered it, and r²SCAN+rVV10 relaxed it to zero stress. This record uses 2 of them.", "check_against_measurements": "We found no measured energy of solution or charge level to check these against. Ten ions' bonds in silica, two silicate glasses and As₂Se₃ were a mean of 3.7% from those in X-ray absorption, and mostly too long, which missed our mark of 3%. The measured ions have compensating charges nearby, which these lack, and six are in a glass of another composition.", "known_errors": "Cells scatter by a median 0.14 eV, and in 10 trials another seed's first search moved the stablest energy by a mean of 0.15 eV (each about 6% of a typical one), and at worst by 0.65 eV. In cells four times as large, 9 energies at charge +1 moved by a mean of 0.02 eV (about 1%), 16 at +2 by 0.10 eV (2%), and 10 at higher charges by 0.25 eV (5%), and at worst by 0.53 eV. About a tenth of charged sites have a potential that is centred away from the guest, and can be further off. VASP's r²SCAN, at the same structures, differed from 21 energies of solution by a mean of 0.04 eV (1.5%). A search twice as hard found a site over 0.1 eV lower for 16 of 81 charges, and ended that much higher for 3. Real films have rarer and deeper sites, and other defects, than a few small cells do, and their density may differ.", "film_alone": {"atoms_in_a_cell": {"O": 63, "Sn": 21, "Zn": 21}, "density_g_per_cm3": 6.42, "r²SCAN_permittivity_at_Γ_as_a_median_of_three_cells": {"static": 15.03, "optical": 4.12}, "gap_at_Γ_eV": {"r²SCAN": 1.27, "r²SCAN+rVV10": 1.23, "PBEsol": 0.72, "HSE06": 2.41, "DD-PBE0": 3.04}}, "definitions": "An energy of solution is that of moving one atom from its own crystal (bcc Li, relaxed in each semilocal method on a dense mesh), or from the vacuum, to the lowest site found in a cell. Any electrons go to or from the middle of that method's gap. A real contact sets another Fermi level, and each eV higher adds the charge × 1 eV, so a negative energy needn't mean that the metal dissolves. A charge is the whole cell's, and needn't be the guest's oxidation state. Its images are corrected by Kumagai and Oba's scheme. Charges from 0 to +1 were tried. A learned potential relaxed over 100 starts in a cell, in its voids and its bonds, and at each charge r²SCAN relaxed the lowest few and some others. The guest replaces no atom, so a slow reaction with the film could end lower. A charge has values only if r²SCAN leaves no loose electron, hole or spin in the film in at least half of the cells, though the film's own bonds may take up or give a pair of electrons. A level under 0 or over the gap lies in a band. Two of the film's atoms count as bonded up to 0.33 Å over their covalent radii's sum, unless both are Si, Ge, B or P and they share two or more N, O or C neighbours. A bond is listed as broken or made only if their distance also changes by over 0.5 Å, and a metal's contacts with metals, Si or Ge aren't listed.", "stablest_charge_at_mid-gap": {"r²SCAN": "+1", "r²SCAN+rVV10": "+1", "PBEsol": "+1", "HSE06": "+1", "DD-PBE0": "+1"}, "its_mean_energy_of_solution_eV": {"from_its_crystal": {"r²SCAN": -3.48, "r²SCAN+rVV10": -3.56, "PBEsol": -3.49}, "from_the_free_atom": {"r²SCAN": -5.05, "r²SCAN+rVV10": -5.18, "PBEsol": -5.17, "HSE06": -5.24, "DD-PBE0": -5.26}}, "references'_moments_μB": {"the_free_atom": 1.0}, "methods_agree_on": {"the_sign_from_its_crystal": true, "the_sign_from_the_free_atom": true}, "by_charge": {"+1": {"mean_from_its_crystal_eV": {"r²SCAN": -3.48, "r²SCAN+rVV10": -3.56, "PBEsol": -3.49}, "mean_from_the_free_atom_eV": {"r²SCAN": -5.05, "r²SCAN+rVV10": -5.18, "PBEsol": -5.17, "HSE06": -5.24, "DD-PBE0": -5.26}, "r²SCAN_lowest_sites": {"cell 1": {"from_its_crystal_eV": -3.48, "charge_correction_in_that_eV": 0.12, "film's_bonds_changed": "none", "neighbours_Å": "O 1.92, O 1.97, O 2.10, O 2.13, O 2.48, O 2.53", "guest's_Bader_charge_e": 0.9, "cell's_moment_μB": 0, "atoms_within_3.6_Å_of_the_guest_xyz": "O -1.66 0.35 0.90; O 1.63 0.99 0.50; O -0.40 -1.96 0.62; O 1.03 -0.98 -1.59; O -0.68 1.94 -1.38; O -1.75 -0.69 -1.69; Sn -2.38 -1.50 0.04; Sn 2.68 0.11 -1.06; O 2.50 -1.43 0.50; Sn -1.81 2.31 0.33; Sn 1.09 -2.78 -0.38; O 0.49 -0.34 3.02; Sn 2.28 0.11 2.28; Sn -0.33 -1.36 -3.04; Zn -0.47 -2.14 2.64; Zn 1.73 2.89 1.07; O -0.18 3.34 1.15; Zn -2.32 0.31 2.71"}, "cell 2": {"from_its_crystal_eV": -3.47, "charge_correction_in_that_eV": 0.12, "film's_bonds_changed": "none", "neighbours_Å": "O 1.90, O 1.95, O 2.01", "guest's_Bader_charge_e": 0.91, "cell's_moment_μB": 0, "atoms_within_3.6_Å_of_the_guest_xyz": "O -1.54 -0.89 0.66; O 0.28 1.74 -0.82; O 1.21 0.59 1.50; O 1.46 -2.10 0.97; O -1.79 -0.01 -2.09; Sn 2.18 1.76 0.15; Zn -0.39 -2.61 0.97; O -1.64 1.90 1.61; Zn -0.34 1.07 2.78; O 2.86 0.15 -1.13; O -0.81 -2.81 -0.96; Zn -1.12 2.91 0.01; Sn -2.45 -1.64 -1.05; Sn -2.97 0.45 1.34; Sn 1.89 -0.90 2.70; O -0.12 -0.71 3.40"}}}}, "charges_with_no_value": {"0": "In r²SCAN an electron lies in the film, away from the guest, in most or all of the cells."}, "run_times": ["the guest's starting places, by geometry alone, 2 runs: 9 to 23 s each on 4 vCPUs (Intel Xeon).", "relaxations with a learned potential, and not DFT, 8 runs (106 atoms): 5 to 16 s each on one shared H100.", "relaxations at each charge, in r²SCAN at the searches' cutoff, in our DFT code, 2 runs (106 atoms): 322 to 385 s each on 8 vCPUs (AMD EPYC, AMD EPYC 9755).", "single points in r²SCAN, then r²SCAN+rVV10, then PBEsol, with the search for lower states, in our DFT code, 4 runs (105 to 106 atoms): 123 to 227 s each on 8 vCPUs (AMD EPYC, Intel Xeon).", "single points in HSE06, then DD-PBE0, with the search for lower states, in our DFT code, 2 runs (105 atoms): 32 to 37 s each on one H200.", "single points in HSE06, then DD-PBE0, with the search for lower states, in our DFT code, 2 runs (106 atoms): 28 to 31 s each on one H100.", "relaxations of the film with the guest taken out, in r²SCAN at the searches' cutoff, in our DFT code, 2 runs (105 atoms): 84 to 128 s each on 4 vCPUs (Intel Xeon).", "the free atom in r²SCAN, in our DFT code (1 atoms): 29 s on 8 vCPUs (AMD EPYC).", "the free atom in r²SCAN+rVV10, in our DFT code (1 atoms): 35 s on 8 vCPUs (AMD EPYC).", "the free atom in PBEsol, in our DFT code (1 atoms): 17 s on 8 vCPUs (AMD EPYC).", "the free atom in HSE06, in our DFT code (1 atoms): 22 s on 8 vCPUs (AMD EPYC).", "the free atom in DD-PBE0, in our DFT code (1 atoms): 22 s on 8 vCPUs (AMD EPYC).", "the guest's own crystal, relaxed in r²SCAN, in our DFT code (1 atoms): 8 s on 8 vCPUs (AMD EPYC).", "the guest's own crystal, relaxed in r²SCAN+rVV10, in our DFT code (1 atoms): 10 s on 8 vCPUs (AMD EPYC).", "the guest's own crystal, relaxed in PBEsol, in our DFT code (1 atoms): 7 s on 8 vCPUs (AMD EPYC)."]}